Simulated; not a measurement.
{"formula": "Zr4PtSi", "space_group": "P4/mcc", "property": "electric field gradients and quadrupole couplings", "method": {"name": "r²SCAN", "program": "our DFT code", "known_error": "In our tests on 74 crystals, none a known magnet or with a U, 83 quadrupole couplings lay typically 10% from the measured ones, but small ones can be far off, and in four salts with nearly degenerate d orbitals Fe's Mössbauer splittings were mostly 1.6 to 3 times too large."}, "notes": ["The gradients are for atoms at rest. Vzz is the tensor's principal value of largest size. A coupling is the size of eQVzz/h, for the isotope's tabulated quadrupole moment Q (Stone, IAEA, INDC(NDS)-0833, 2021). The gradients are calculated with harder PAW data than usual, which can change the gradients at elements other than Pt by about a tenth.", "Spin–orbit coupling is left out, which can move the gradients at and beside Pt. In our tests it moved some heavy elements' by next to nothing, and Bi's in Bi₂Se₃ by over half.", "The gradient at Pt is what is left of large parts that cancel. In our repeats of gradients over 0.3 × 10²¹ V/m² that passed our other checks, our DFT code's and VASP's sizes differed by over a quarter at 3 of 36 sites of Pd and 12 of 55 of Pt.", "The gradients are those of the magnetic state, whose order, uneven filling of the orbitals or slight distortion can give a site a gradient or an asymmetry that the structure's symmetry forbids. Where it makes a site's atoms differ, the largest is given. An NQR line leaves out the hyperfine field of that order, which would split it."], "caution": "Some of these results are doubtful; see the notes after them.", "values": {"sites": {"Zr": {"Vzz_1e21_V_per_m2": 6.02, "asymmetry": 0.55, "isotope": "91Zr", "quadrupole_coupling_size_MHz": 25.6, "highest_NQR_line_MHz": 7.29}, "Si": {"Vzz_1e21_V_per_m2": 4.7, "asymmetry": 0.0}}}, "structure": {"cell": {"a": 6.638, "c": 5.429}, "sites": [["Zr", "8m", 0.1616, 0.343, 0], ["Pt", "2a", 0, 0, 0.25], ["Si", "2c", 0.5, 0.5, 0.25]], "relaxed_in": "r²SCAN", "starting_structure": "a calculated one from the Alexandria database"}, "ground_state": {"method": "r²SCAN", "program": "our DFT code", "energy_above_hull_meV_per_atom": 33, "magnetic_order": "ferromagnetic", "kind_of_order_is_decided_in_this_method": false}, "notes_on_the_results": {"notes": ["By Löwdin's projections, Pt's d orbitals hold 8.87 electrons, and dxy + dx²−y² − (dxz + dyz)/2 − dz² is +0.08, with z along the axis of Vzz. These counts move charge from anions to cations, so they compare only between sites with like neighbours, and to about 0.03 electron. A positive imbalance makes Vzz more positive, but uneven p orbitals, which aren't counted, often outweigh it.", "At Zr and Si, a coarser mesh of k-points may change the gradient by up to a quarter, or by 0.04 × 10²¹ V/m² where it is small.", "The remaining notes are on the crystal's structure and ground state.", "The magnetic order is undecided, since a rougher run with opposed spins, which are slight within the atomic spheres, ended near or below parallel spins and wasn't followed up. DFT often gives a metal weak moments that the real one lacks, so this one's may not be real.", "The moments vanish in a run with spin–orbit coupling, so the magnetic order that is given may exist only without it."]}, "run_times": {"this_property": ["Our DFT code, r²SCAN single point with electric field gradients, 2 runs (12 atoms, spin-polarised, 800 eV cutoff): 53 s (360 k-points) and 2.1 min (768 k-points) on 16 vCPUs (AMD EPYC).", "Our DFT code, r²SCAN single point (12 atoms, 360 k-points, spin-polarised): 37 s on 16 vCPUs (AMD EPYC).", "Together these used 58 vCPU-minutes."]}}